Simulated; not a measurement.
{"formula": "InAsS4", "space_group": "I-4", "property": "doping limits", "method": {"name": "r²SCAN+rVV10 supercells of the charged native defects, at one k-point, corrected for their size, and set against HSE06's band edges", "program": "VASP 6.6.1, with our DFT code for the band edges and the permittivity, and pydefect 0.10.1 for the correction", "known_error": "Where two crystals' limits differed by 0.75 eV or more, the one with the lower value had reached the higher measured carrier density in 26 of 26 p-type pairs, mostly against three oxides, and 36 of 47 n-type ones, and in wide gaps the limits can be too hopeful by 0.7 eV or more."}, "notes": ["The limits are from vacancies of In, As and S; the vacancy of a whole AsS₄ ion; interstitial In, As and S; the antisites S on As, S on In, As on In, In on S, As on S and In on As. Net charges are in brackets, with any spin. With its electrons paired, each is taken at its usual charges, or, if it has none, at growing charges of both signs, up to one that is too great for it, and beyond 4 only as far as its ions' full charges lead. Unpaired electrons are tried where one of those states has a level for them. A listed state needn't be the defect's stable one anywhere in the gap, and at a high charge may include carriers that the host traps beside it. No molecular ion was calculated as an interstitial. The supercell has 48 atoms, and its images lie 11.4 Å apart. There, at one mean-value k-point, away from Γ, VASP relaxed 51 defect structures with PBEsol, and then, with r²SCAN+rVV10, each defect's best at each charge that it held. A relaxation stops, often at its first step in the second functional, once it is predicted to gain under 4 meV more in the first or 8 meV in the second, and that gain is counted. One that runs out of steps may have up to 50 meV left. The size correction (after Kumagai and Oba) uses a static permittivity of 8.3 to 10.5 by axis.", "A limit is the Fermi level at which the first of these native defects costs nothing, and says nothing of whether a dopant dissolves or is shallow.", "The remaining notes are on the crystal's structure and ground state.", "The gap in r²SCAN+rVV10 is typically 20 to 30% too narrow, by our tests."], "caution": "Some of these results are doubtful; see the notes after them.", "values": {"host_band_gap_eV": 2.94, "p_type_limit_above_valence_band_eV": null, "n_type_limit_below_conduction_band_eV": 0.45, "growth_for_these_limits": "the only one that competing phases leave"}, "structure": {"cell": {"a": 5.703, "c": 9.33}, "sites": [["In", "2a", 0, 0, 0], ["As", "2c", 0, 0.5, 0.25], ["S", "8g", 0.2063, 0.2518, 0.3744]], "relaxed_in": "r²SCAN+rVV10", "starting_structure": "a calculated one from the Alexandria database"}, "ground_state": {"method": "r²SCAN+rVV10", "program": "our DFT code", "energy_above_hull_meV_per_atom": 84, "magnetic_order": "none"}, "notes_on_the_results": {"notes": ["Aligned by the mean electrostatic potential, HSE06's valence-band top lies 0.43 eV below r²SCAN+rVV10's, and its conduction-band bottom 0.36 eV above r²SCAN+rVV10's, whose gap is 2.15 eV with the supercell's settings. The chemical potentials are bounded by the crystal's competing phases, calculated in our DFT code with r²SCAN+rVV10 at 0 K. Any lower form of its own formula is ignored. These energies put the crystal 84 meV per atom above its competing phases of other formulas, so it is taken as level with them, which narrows the chemical potentials' range or fixes them. No growth is in equilibrium with so unstable a crystal. Its own atoms' chemical potentials are on average 0.08 eV higher than those that are used, and one element's may be many times that, which could shift a limit either way.", "p-type limit: not settled, since the whole cell rearranged around the AsS₄ vacancy (3+), which might pin first. The structures that did settle put it at 0.62 eV or more, counted from the valence-band top into the gap. With the Fermi level at that value, interstitial In (3+) costs nothing. This is with chemical potentials, counted from the elements at 0 K, of −1.93 eV for In, −0.43 eV for As and 0.00 eV for S, in equilibrium with elemental S, solid As₂S₃ from the Materials Project and solid In₂S₃ from the Materials Project.", "In that growth, with the Fermi level at the valence-band top, the formation energies, in the order in which the donors would pin it, are −1.86 eV for interstitial In (3+), −0.89 eV for As on In (2+), −0.93 eV for interstitial As (3+), −0.47 eV for interstitial As (2+, spin 1/2), −0.47 eV for interstitial In (2+, spin 1/2), −0.56 eV for In on S (3+), −0.25 eV for the S vacancy (2+), −0.11 eV for As on In (+, spin 1/2), 0.21 eV for In on S (2+, spin 1/2), 0.40 eV for S on In (3+), 0.72 eV for interstitial As (5+), 0.39 eV for the S vacancy (+, spin 1/2), 0.41 eV for interstitial In (+), 0.45 eV for S on As (+), 0.96 eV for S on In (2+, spin 1/2), 0.87 eV for In on S (+) and 0.96 eV for S on In (+). Where a defect costs more at a greater charge, by these energies it never takes that charge with the Fermi level in the gap. For a lower form of interstitial In (+) and In on S (5+) there is only a rough estimate from PBEsol, by which each would pin the Fermi level later. Interstitial In (3+) has 4 S at 2.54 Å.", "n-type limit: 0.45 eV, counted from the conduction-band bottom into the gap. With the Fermi level there, the As vacancy (5−) costs nothing. This is in the same growth.", "In that growth, with the Fermi level at the conduction-band bottom, the formation energies, in the order in which the acceptors would pin it, are −2.24 eV for the As vacancy (5−), −0.70 eV for In on As (2−), −0.68 eV for the In vacancy (3−), −0.88 eV for In on As (4−), −0.19 eV for the S vacancy (2−), 0.24 eV for the In vacancy (2−, spin 1/2), 0.16 eV for As on S (−), 0.23 eV for the S vacancy (−, spin 1/2), 1.28 eV for In on S (3−, spin 1), 1.30 eV for In on S (2−, spin 1/2), 0.75 eV for In on As (−, spin 1/2), 1.55 eV for interstitial S (2−), 1.90 eV for interstitial S (−, spin 1/2) and 2.14 eV for In on S (−). For a lower form of interstitial S (2−), a lower form of In on S (3−, spin 1) and In on S (4−) there is only a rough estimate from PBEsol, by which each would pin the Fermi level later. Around the As vacancy (5−), one S atom nearby moves 1.2 Å towards the site, and then has 1 S at 2.05 Å and 1 In at 2.49 Å, while 11 other S atoms move 0.7 to 1.2 Å, and 8 atoms have between them formed 4 S–S bonds of 2.06 Å.", "HSE06 often falls short in a gap this wide. DD-RSH-CAM, a hybrid whose exact exchange follows the crystal's screening in r²SCAN, puts the band edges 3.6 eV apart, by our DFT code and without spin–orbit coupling. With its edges in place of HSE06's, the same defects would give an n-type limit of 0.79 eV. In our tests on four oxides and nitrides, published n-type limits lay within about 0.2 eV of DD-RSH-CAM's, and three p-type ones between the two hybrids'.", "Interstitial As (4+) and the As vacancy (4−) are left out, since each doesn't hold that charge here, and takes electrons from the valence band or from distant atoms. In on As (3−) is left out, since it doesn't hold that charge here, and gives electrons to the conduction band or to distant atoms. Whether a defect holds a charge was tested only in PBEsol or r²SCAN, so a state that is left out might be held with the Fermi level between r²SCAN's band edge and HSE06's. A hole or an electron in a wide orbital that is made of a band's own states is taken to move with that band's edge from r²SCAN to HSE06. The formation energies above include that change, which is 0.36 eV for interstitial S (−, spin 1/2)."]}, "run_times": {"this_property": ["Our DFT code, r²SCAN single point, 2 runs (6 atoms): 6 s (4×4×4 k-mesh) and 8 s (245 k-points) on 4 vCPUs.", "Our DFT code, r²SCAN single point with band energies, 2 runs (6 atoms, 4×4×4 k-mesh): 6 s (bands at 18 k-points) and 12 s (bands at 81 k-points) on 4 vCPUs (Intel Xeon 6975P-C).", "Our DFT code, HSE06 single point with band energies (6 atoms, 4×4×4 k-mesh, bands at 2 k-points): 19 s on 16 vCPUs (AMD EPYC).", "Our DFT code, r²SCAN single point with band energies (6 atoms, 5×5×5 k-mesh, bands at 4 k-points): 7 s on 4 vCPUs (AMD EPYC).", "Our DFT code, r²SCAN DFPT Γ-point phonons, permittivity and Born charges with their ground state (6 atoms, 5×5×5 k-mesh, further k-points of its own for the field's response): 26 s on 4 vCPUs (Intel Xeon 6975P-C).", "pydefect, finite-size charge corrections, 83 runs: 2 to 3 s each on 4 vCPUs, summing to 3.3 min.", "Our DFT code, r²SCAN DFPT permittivity and Born charges with their ground state (6 atoms, 5×5×5 k-mesh, further k-points of its own for the field's response): 16 s on 4 vCPUs (Intel Xeon 6975P-C).", "Our DFT code, RPA@r²SCAN dielectric matrix at one q-point with its ground state (6 atoms, 4 k-points, 633 empty bands, 150 eV screening cutoff): 10 s on 16 vCPUs (AMD EPYC).", "Our DFT code, DD-RSH-CAM single point (6 atoms, 4×4×4 k-mesh): 22 s on 16 vCPUs (AMD EPYC).", "Our DFT code, DD-RSH-CAM's screened stand-in single point with band energies (6 atoms, 4×4×4 k-mesh, bands at 2 k-points): 29 s on 16 vCPUs (AMD EPYC).", "Its runs, timed or not, include those on the perfect crystal, and any on an element, but not those behind its hull of competing phases."]}}